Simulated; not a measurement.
{"material": "amorphous Y₅₈Ta₄₂ oxide", "family": "amorphous high-κ oxides", "design": {"base": "Ta", "second": "Y", "second_percent": 58, "third": null, "third_percent": 0, "fourth": null, "fourth_percent": 0, "nitrogen": 0}, "nominal_atomic_percent": {"O": 65.75, "Ta": 14.38, "Y": 19.86}, "method": "One cell of this glass, which learned potentials quenched from the melt and DFT then relaxed. One cell's values scatter about the glass's. Springs kept the hot anions from pairing. So fast a quench leaves more disorder than a real glass has, and the composition may really crystallise or unmix. VASP then calculated the cells in r²SCAN+rVV10 at one k-point, without spin. A cell counts as relaxed if no force is over 0.15 eV/Å. A learned potential proposes how the ions follow a strain or a field, and directions in which it slides are pinned. That can leave one cell's modulus a fifth too high. The moduli are Voigt's averages, an upper bound. Neighbours are counted within 1.32 times the cation's usual distance to its three nearest anions, and their means are over the cations. The mean bond length averages each kind of bond's median. The formation energy is from the elements' crystals and molecules, whose runs had their own cutoff and k-meshes, with no correction. The electrons' responses are plain r²SCAN's. The spectrum is of independent electrons on a finer mesh, with the empty bands raised by HSE06's shift. Tauc's line is fitted where α is 30,000 to 200,000 per cm, and no gap is given where it ends well below the cells' lowest transitions. The index is at 633 nm, from ε∞ in a finite field, with that spectrum's dispersion.", "check_against_measurements": {"summary": "Against measurements on dense films and bulk glasses of oxides and oxynitrides, this method's mean error, and its root-mean-square error in a change, were: density 1% low and 5% (45 cases); Young's modulus 18% low and 21% (29 cases); index 1% high and 3% (34 cases); dielectric constant κ 3% low and 37% (76 cases); Tauc gap 13% low and 23% (31 cases, and 1 with no value). Over amorphous materials of all sorts, they were 1% high and 2% for 50 bond lengths, and 1% high and 13% for 53 coordination numbers. No formation energy or thermal conductivity was compared.", "properties": {"density": {"bar": "met", "least_change_taken_as_resolved": "12%"}, "Young's modulus": {"bar": "missed, with an error in a change of 21% (23% among films), against a bar of 11% and 64% for predicting no change", "least_change_taken_as_resolved": "26%"}, "refractive index": {"bar": "missed, with an error in a change of 4.1% among films, against a bar of 3.5% and 19% for predicting no change", "least_change_taken_as_resolved": "7%"}, "dielectric constant κ": {"bar": "missed, with an error in a change of 37% (45% among films), against a bar of 15% and 90% for predicting no change", "least_change_taken_as_resolved": "57%"}, "Tauc gap": {"bar": "missed, with an error in a change of 23%, against a bar of 9% and 39% for predicting no change", "least_change_taken_as_resolved": "26%"}, "mean bond length": {"bar": "missed, with an error in a change of 2.7% among films, against a bar of 2% and 22% for predicting no change", "least_change_taken_as_resolved": "4%"}, "mean coordination number": {"bar": "missed, with an error in a change of 13% (15% among films), against a bar of 10% and 69% for predicting no change", "least_change_taken_as_resolved": "17%"}}}, "atoms_in_the_cell": {"O": 66, "Ta": 15, "Y": 19}, "density_g_per_cm3": 6.749, "youngs_modulus_gpa": 95.038, "mean_coordination": 6.353, "mean_bond_length_angstrom": 2.18, "formation_energy_ev_per_atom": -3.507, "bulk_modulus_gpa": 92.698, "shear_modulus_gpa": 35.752, "failures": [], "structure_from_the_learned_potential": {"cubic_cell_side_angstrom": 11.065, "positions_angstrom": {"O": [[1.054, 8.037, 5.849], [3.794, 8.244, 6.175], [7.861, 1.269, 2.556], [3.891, 7.26, 1.996], [3.588, 7.365, 9.782], [6.367, 2.968, 0.034], [6.789, 9.415, 5.585], [6.163, 0.71, 4.436], [0.158, 2.096, 6.201], [4.521, 4.389, 9.621], [8.62, 0.091, 0.327], [3.846, 5.625, 4.824], [1.666, 5.471, 2.84], [9.993, 9.937, 2.993], [8.302, 3.473, 9.417], [8.685, 1.745, 4.88], [4.737, 9.05, 3.591], [6.026, 3.618, 5.226], [10.165, 0.767, 9.241], [9.632, 4.275, 4.805], [9.983, 5.186, 2.128], [4.125, 1.759, 9.845], [5.671, 0.508, 1.02], [9.824, 4.455, 7.455], [3.096, 2.904, 7.261], [8.336, 10.048, 7.654], [3.413, 5.727, 7.615], [9.159, 7.105, 8.051], [6.086, 6.709, 3.639], [9.822, 5.318, 10.174], [9.434, 9.177, 5.488], [10.273, 7.543, 0.977], [7.475, 4.316, 2.795], [2.665, 9.768, 9.937], [3.851, 10.919, 5.408], [8.884, 2.849, 0.746], [7.608, 7.184, 1.659], [1.223, 8.317, 3.041], [2.598, 1.035, 3.169], [0.366, 9.304, 8.607], [0.245, 2.09, 2.331], [0.895, 10.63, 4.638], [1.245, 3.608, 9.136], [8.338, 6.763, 5.74], [5.596, 1.491, 7.092], [2.91, 9.911, 1.432], [2.855, 3.177, 4.705], [0.931, 6.672, 8.465], [7.067, 9.516, 2.564], [0.179, 10.081, 0.273], [1.906, 0.613, 8.045], [6.752, 4.809, 7.783], [4.725, 10.021, 8.029], [10.376, 7.048, 3.953], [5.174, 8.755, 0.437], [1.213, 5.017, 5.935], [1.359, 1.422, 10.474], [6.362, 7.868, 7.592], [6.923, 0.636, 9.623], [7.236, 6.124, 9.952], [5.423, 5.252, 1.133], [2.682, 4.046, 0.481], [1.62, 7.038, 0.432], [8.803, 9.042, 10.059], [8.046, 2.345, 7.145], [4.413, 2.951, 2.188]], "Ta": [[2.489, 2.157, 8.929], [7.359, 1.404, 0.813], [0.012, 9.001, 4.528], [0.934, 10.688, 9.773], [0.272, 6.568, 2.267], [7.954, 8.289, 6.783], [2.937, 4.569, 6.117], [3.168, 8.253, 0.528], [5.873, 8.02, 2.271], [4.952, 9.697, 6.24], [9.648, 2.977, 6.178], [6.679, 2.001, 5.71], [8.384, 5.238, 8.677], [8.601, 10.764, 9.344], [4.59, 3.78, 0.433]], "Y": [[9.378, 2.942, 2.912], [0.953, 11.008, 2.248], [3.104, 7.547, 4.112], [7.906, 5.008, 0.682], [5.334, 6.312, 8.727], [4.511, 0.12, 2.96], [5.337, 4.603, 3.441], [2.304, 8.259, 7.912], [10.366, 2.994, 10.162], [10.515, 7.533, 9.851], [8.13, 10.649, 4.157], [8.337, 6.093, 3.69], [6.241, 2.779, 8.764], [2.131, 3.219, 2.588], [4.842, 10.684, 10.156], [8.866, 9.111, 1.237], [10.651, 6.29, 6.377], [2.292, 5.464, 9.758], [2.161, 1.252, 5.552]]}}, "structure_relaxed_by_dft": {"cubic_cell_side_angstrom": 11.034, "positions_angstrom": {"O": [[1.099, 8.005, 5.797], [3.819, 8.223, 6.135], [7.853, 1.253, 2.546], [3.878, 7.243, 1.995], [3.576, 7.337, 9.764], [6.35, 2.974, 0.035], [6.788, 9.392, 5.559], [6.145, 0.696, 4.411], [0.158, 2.078, 6.209], [4.501, 4.385, 9.581], [8.631, 0.091, 0.325], [3.833, 5.622, 4.797], [1.679, 5.446, 2.821], [9.973, 9.909, 2.98], [8.257, 3.476, 9.399], [8.636, 1.743, 4.885], [4.727, 9.028, 3.581], [5.873, 3.577, 5.269], [10.162, 0.778, 9.211], [9.599, 4.269, 4.798], [9.951, 5.142, 2.122], [4.142, 1.778, 9.86], [5.658, 0.508, 1.027], [9.804, 4.452, 7.448], [3.156, 2.918, 7.27], [8.328, 10.05, 7.619], [3.396, 5.757, 7.585], [9.135, 7.104, 8.039], [6.076, 6.678, 3.647], [9.8, 5.306, 10.141], [9.423, 9.129, 5.484], [10.223, 7.487, 0.966], [7.437, 4.281, 2.807], [2.648, 9.715, 9.935], [3.836, 10.89, 5.399], [8.848, 2.844, 0.742], [7.583, 7.142, 1.657], [1.214, 8.293, 2.996], [2.571, 1.041, 3.162], [0.379, 9.289, 8.527], [0.225, 2.078, 2.295], [0.907, 10.605, 4.62], [1.225, 3.589, 9.093], [8.32, 6.731, 5.741], [5.617, 1.374, 7.089], [2.912, 9.899, 1.43], [2.818, 3.164, 4.693], [0.93, 6.658, 8.42], [7.062, 9.471, 2.565], [0.16, 10.011, 0.237], [1.923, 0.622, 8.029], [6.723, 4.823, 7.748], [4.623, 9.962, 8.041], [10.353, 7.028, 3.936], [5.162, 8.723, 0.431], [1.221, 4.995, 5.938], [1.405, 1.402, 10.473], [6.331, 7.899, 7.569], [6.915, 0.66, 9.624], [7.206, 6.129, 9.924], [5.391, 5.241, 1.134], [2.652, 4.02, 0.459], [1.603, 7.011, 0.429], [8.759, 9.011, 10.019], [7.997, 2.383, 7.134], [4.393, 2.924, 2.179]], "Ta": [[2.504, 2.165, 8.926], [7.348, 1.403, 0.794], [0.021, 8.975, 4.498], [0.936, 10.659, 9.719], [0.276, 6.537, 2.247], [7.95, 8.279, 6.764], [2.953, 4.552, 6.095], [3.152, 8.23, 0.516], [5.851, 7.982, 2.269], [4.958, 9.69, 6.246], [9.62, 2.977, 6.175], [6.647, 1.986, 5.693], [8.355, 5.24, 8.648], [8.589, 10.746, 9.32], [4.566, 3.759, 0.425]], "Y": [[9.348, 2.934, 2.909], [0.946, 10.979, 2.212], [3.081, 7.537, 4.109], [7.869, 5.003, 0.682], [5.323, 6.324, 8.697], [4.487, 0.125, 2.95], [5.312, 4.582, 3.434], [2.343, 8.24, 7.866], [10.332, 3.001, 10.137], [10.504, 7.533, 9.821], [8.113, 10.619, 4.139], [8.313, 6.07, 3.695], [6.208, 2.778, 8.73], [2.106, 3.195, 2.571], [4.822, 10.654, 10.153], [8.842, 9.075, 1.226], [10.644, 6.287, 6.375], [2.279, 5.448, 9.707], [2.14, 1.235, 5.54]]}}, "run_times": ["melt and quench on the learned potential PET-MAD-S 1.6 (with VASP's single points, to correct its pressure), 6 runs (99 to 100 atoms): 2,958 to 6,740 s each on 4 vCPUs (AMD EPYC, Intel Xeon).", "r²SCAN+rVV10 relaxation in VASP, 6 runs (99 to 100 atoms): 311 to 1,759 s each on 16 vCPUs (AMD EPYC, Intel Xeon).", "r²SCAN response to a field in VASP, 4 runs (99 to 100 atoms): 2,171 to 2,618 s each on 16 vCPUs (AMD EPYC).", "r²SCAN+rVV10 force constants in VASP, 4 runs (99 to 100 atoms): 474 to 884 s each on 16 vCPUs (AMD EPYC, Intel Xeon).", "r²SCAN+rVV10 elastic constants in VASP, 6 runs (99 to 100 atoms): 927 to 1,880 s each on 16 vCPUs (AMD EPYC, Intel Xeon).", "HSE06 levels in VASP, 4 runs (99 to 100 atoms): 253 to 448 s each on 16 vCPUs (AMD EPYC).", "r²SCAN optical spectrum in VASP, 4 runs (99 to 100 atoms): 838 to 1,504 s each on 16 vCPUs (AMD EPYC)."]}